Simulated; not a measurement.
{"step": "CH2N* → HCN* + H*", "face": "Ru(0001)", "about": "Part of a network of reactions for the thermal atomic layer deposition of Ru on itself. The slab was cut from the crystal at rev-vdW-DF2's lattice (a = 2.711, c = 4.276 Å), and is 6.4 Å thick, with its lowest 50% of atoms held. In rev-vdW-DF2's tests of this slab with Cl, CO and an adatom, a finer k-mesh than the energies' moved an energy of adsorption by up to 0.01 eV (0.5%), a wider cell (where the site was the same) by 0.01 eV (0.6%), and more held layers by 0.07 eV (3.3%), where the percentages are of those energies' mean size.", "method": "Plane-wave PAW DFT in our DFT code. rev-vdW-DF2 made the structures and vibrations, from starts that learned potentials proposed, and r²SCAN+rVV10, optB88-vdW and RPBE are single points on those structures. optB88-vdW is close kin to rev-vdW-DF2, so their agreement shows little, and RPBE has no dispersion, so it binds large fragments too weakly. A star marks what is adsorbed. Each fragment is alone in its cell on a clean face, where a film that grows is crowded and rough. Energies are electronic, with no zero-point energy unless they say so. The slab is Ru64, with its lowest 32 atoms held, in a cell of 1.02 nm² by 22.5 Å, with a dipole correction. Its k-mesh is 2×2 shifted for structures and 3×3 shifted for energies, which are extrapolated from a Gaussian smearing of 0.2 eV. Each energy had a search for lower electronic states. rev-vdW-DF2's also tested for a magnet, and the other methods have spin only where it found one. Wavenumbers are with the slab held still, so by the reduced mass the stretch of a bond to one of its atoms is too low, by up to about half where that atom is much the lighter. Reactants and products are each at their lowest found, and apart, from runs that aren't among those timed here. Atoms count as bonded within 1.22 times the sum of their covalent radii plus 0.1 Å, and hollows of different stacking aren't told apart.", "search": "The learned potential PET-MAD began 18 scans and 40 guesses with the bonds half made, and refined the lowest, which it also tried at 24 other places. Another learned potential climbed from 32 copies of the lowest tops. DFT tried 3 of the lowest paths, and a lower one may exist. Moves between sites and conformers are taken to be faster than the step. One calculator jumped between all these structures, which is the likely cause of any warning on its trajectory's energy.", "known_errors": ["Against 15 barriers of small molecules on Ru, Rh, Ir and NiAl, derived from measurements (three are those of functionals that match molecular beams, one of them RPBE), the mean absolute error was 0.41 eV (46% of the mean size) in rev-vdW-DF2, 0.50 (55%) in r²SCAN+rVV10, 0.35 (39%) in optB88-vdW and 0.16 (18%) in RPBE. On average rev-vdW-DF2 put the 7 from the gas 0.56 eV (77%) too low, the 5 splittings on the surface 0.29 eV (31%) too low and the 3 recombinations 0.28 eV (22%) too high. In rev-vdW-DF2, 29 differences between them of over 0.2 eV (0.87 on average) were 58% off, and 86% had the right sign. So rev-vdW-DF2 missed our pass mark (0.2 eV and 25%, with differences under 50% off and 85% right in sign). RPBE met it. Trends between faces are barely tested. No measured case had a halogen, a precursor or a large ligand, or was on Mo or a silicide.", "A random 162 steps were searched again on PET-MAD alone, about three times as hard and from another seed. In rev-vdW-DF2 its top was over 0.1 eV lower (about 14% of a typical barrier) in 24, and that much higher in 11. Only 10 of the lower ones were converged saddles that lead to the products, and those were at most 0.5 eV lower.", "As a test of the program alone, VASP made r²SCAN+rVV10 single points on the same structures for 1099 steps of smaller fragments without spin. Its barriers differed from our DFT code's by a mean 0.004 eV (0.6% of their mean size), and by at most 0.03."], "outcome": "The top is a saddle that was converged on DFT's forces, with a negative curvature along its mode. DFT relaxations from its two sides gave the structures before and after it. Those could stop at 0.05 eV/Å, so either may be a shelf and no true minimum.", "top_above_the_reactants_eV": {"rev-vdW-DF2": 0.99, "r²SCAN+rVV10": 0.99, "optB88-vdW": 1.05, "RPBE": 0.99, "range": "0.06 eV, 6% of their mean size (0.06 eV without RPBE)"}, "reaction_energy_eV": {"rev-vdW-DF2": 0.12, "r²SCAN+rVV10": 0.05, "optB88-vdW": 0.24, "RPBE": 0.23, "range": "0.19 eV, 119% of their mean size (0.19 eV without RPBE)", "signs": "agree"}, "rates": {"about": "By transition-state theory, at kT/h over the highest in free energy of the top and the two sides, with no tunnelling, diffusion or count of equivalent paths. Where two fragments meet, a constant is per site, and is to be multiplied by both coverages. The adsorbate's atoms vibrate harmonically on a rigid slab, with imaginary modes and those under 50 cm⁻¹ raised to that, which understates the entropy of what is loosely bound.", "°C": [200, 300, 400], "forward": {"rev-vdW-DF2_zero_point_change_to_the_top_eV": -0.17, "rev-vdW-DF2_prefactor_over_the_top_at_300_°C_per_s": "1.3e+13", "log10_rate_constant_per_s": {"rev-vdW-DF2": [4.3, 5.9, 7.1], "r²SCAN+rVV10": [4.3, 5.9, 7.0], "optB88-vdW": [3.7, 5.4, 6.6], "RPBE": [4.3, 5.9, 7.0], "range": [0.6, 0.5, 0.5], "range_without_RPBE": [0.6, 0.5, 0.5]}}, "backward": {"rev-vdW-DF2_zero_point_change_to_the_top_eV": 0.0, "rev-vdW-DF2_prefactor_over_the_top_at_300_°C_per_s": "1.1e+13", "log10_rate_constant_per_s": {"rev-vdW-DF2": [3.7, 5.4, 6.6], "r²SCAN+rVV10": [3.0, 4.8, 6.0], "optB88-vdW": [4.4, 5.9, 7.0], "RPBE": [4.8, 6.3, 7.3], "range": [1.8, 1.5, 1.3], "range_without_RPBE": [1.4, 1.1, 1.0]}}}, "in_rev-vdW-DF2": {"apart": {"CH2N*": "C to 1 Ru; N to 3 Ru", "HCN*": "C to 3 Ru; N to 3 Ru", "H*": "H to 3 Ru"}, "along_the_path": {"before": {"eV_against_the_top_on_the_structures_mesh": -0.73, "parting_C1–H2_Å": 1.09, "bonded": "C to 1 Ru; N to 3 Ru"}, "top": {"eV_against_the_top_on_the_structures_mesh": 0.0, "parting_C1–H2_Å": 1.48, "bonded": "C to 2 Ru; H to 1 Ru; N to 2 Ru"}, "after": {"eV_against_the_top_on_the_structures_mesh": -0.68, "parting_C1–H2_Å": 2.77, "bonded": "C to 2 Ru; H to 3 Ru; N to 2 Ru"}}, "at_the_top": {"bonds_to_the_slab_Å": {"C1–Ru(s)": [2.1, 2.23], "H2–Ru(s)": [1.69], "N4–Ru(s)": [1.97, 2.11]}, "own_bonds_Å": {"C1–H3": 1.1, "C1–N4": 1.34}, "bader_charge_e": -0.69, "bader_charges_e": {"C1": 0.23, "H2": -0.03, "H3": 0.09, "N4": -0.98}, "work_function_eV": {"clean": 5.3, "with_it": 5.04}, "d_band_centre_of_the_bonded_atoms_when_clean_eV": -1.46, "largest_move_of_a_slab_atom_Å": 0.13, "wavenumbers_cm-1": "749i 182 248 295 425 502 612 857 1154 1201 1779 3006", "structure_Å": "C1 0.00 0.00 1.75; H2 1.48 0.02 1.75; H3 -0.15 -0.59 2.66; N4 -0.66 1.16 1.57; Ru(s) -1.49 -0.10 0.09; Ru(s) 1.27 -0.14 0.09; Ru(s) -0.13 2.34 0.09"}}, "run_times": ["a search for a fragment's poses with the learned potential PET-MAD (68 atoms): 89 s on 16 vCPUs (AMD EPYC).", "a search for a step's saddles with the learned potential PET-MAD (68 atoms): 252 s on 16 vCPUs (AMD EPYC).", "rev-vdW-DF2 search for a saddle and its ends in our DFT code, with the learned potential PET-MAD choosing the steps (68 atoms): 500 s on 16 vCPUs (AMD EPYC).", "rev-vdW-DF2 relaxation of a slab in our DFT code (64 atoms): 29 s on 16 vCPUs (AMD EPYC).", "rev-vdW-DF2 single point on a slab in our DFT code, with a search for lower electronic states, 3 runs (64 to 68 atoms): 16 to 310 s each on 16 vCPUs (AMD EPYC).", "r²SCAN+rVV10 single point on a slab in our DFT code, with a search for lower electronic states, 2 runs (64 to 68 atoms): 100 to 130 s each on 16 vCPUs (AMD EPYC).", "optB88-vdW single point on a slab in our DFT code, with a search for lower electronic states, 2 runs (64 to 68 atoms): 32 to 49 s each on 16 vCPUs (AMD EPYC).", "RPBE single point on a slab in our DFT code, with a search for lower electronic states, 2 runs (64 to 68 atoms): 24 to 31 s each on 16 vCPUs (AMD EPYC).", "searches for saddles and their ends with a learned potential, and not DFT (68 atoms): 25 s on one shared H100.", "rev-vdW-DF2 force constants of an adsorbate by finite differences in our DFT code (68 atoms): 364 s on 16 vCPUs (AMD EPYC)."]}